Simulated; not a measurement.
{"formula": "TmTl", "space_group": "Pm-3m", "property": "surface energy and work function", "of": {"face": "(1 0 0)", "termination": "half a plane of Tm, with Tl at 1.86 Å beneath it as cut"}, "method": {"name": "r²SCAN on a slab", "program": "our DFT code", "known_error": "In our r²SCAN tests, work functions were 0.2 eV too low on average and up to 0.7 (37 faces of 16 crystals), and five elements' mean surface energies within 21% of measurement; compounds' are untested."}, "notes": ["The surface stress is rough: in our test on one face of a metal, it went from 0.8 to 1.9 N/m with the mesh and the thickness.", "The cut leaves half of one plane on each side, and a face that ends in a whole plane can have very different values.", "The cut breaks 28.8 Tm–Tl (3.23 Å), 14.4 Tm–Tm (3.73 Å) and 7.2 Tl–Tl (3.73 Å) bonds per nm², for the two new faces together.", "The slab is bare and stoichiometric. A learned potential (PET-OMat) chose its cut and starting positions, from which r²SCAN relaxed it. A reconstruction may have been missed, and no other thickness was tried.", "The values leave out spin–orbit coupling.", "The remaining notes are on the crystal's structure and ground state.", "A real form can lie above another if it is made at high pressure or temperature. DFT can also misrank two forms, as r²SCAN puts rutile above anatase, and hcp Co above bcc.", "Tm is calculated as trivalent, with its 4f electrons held in the core, so their moment and levels are left out. Its PAW file is pslibrary's, regenerated with an added f projector that was set by agreement with VASP.", "The ground state's values with spin–orbit coupling are our DFT code's without it, plus the changes that VASP finds in r²SCAN, since our DFT code can't add it with our PAW files that hold 4f electrons in the core."], "values": {"surface_energy_J_per_m2": 1.17, "work_function_eV": 2.93, "tensile_surface_stress_averaged_over_directions_N_per_m": 0.3, "outer_atoms_move_out_from_slab_middle_A": {"Tm": -0.38}}, "structure": {"cell": {"a": 3.728}, "sites": [["Tm", "1a", 0, 0, 0], ["Tl", "1b", 0.5, 0.5, 0.5]], "relaxed_in": "r²SCAN", "starting_structure": "a measured one from the Crystallography Open Database", "slab": {"atoms": 16, "thickness_A": 14.9, "surface_cell": {"a": 3.73, "b": 7.46, "gamma": 90.0}}}, "ground_state": {"method": "r²SCAN", "program": "our DFT code", "energy_above_hull_meV_per_atom": 23, "magnetic_order_without_4f_moments": "none"}, "notes_on_the_results": {"notes": ["Another cut of this face gives 1.15 J/m², as the mean of its two sides.", "The remaining notes are on the crystal's structure and ground state.", "The crystal lies 23 meV per atom above another structure of this formula, one built by analogy with a form of TmGa, in space group Cmcm."]}, "run_times": {"this_property": ["The learned potential PET-OMat, first guess at the structure, which DFT may not use (2 atoms): 7 s on 4 vCPUs (Intel Xeon).", "The learned potential PET-OMat, screening and relaxations of candidate slabs, 3 runs (at most 112 atoms): from 16 s (1 face) to 37 s (7 faces) on 16 vCPUs, summing to 77 s.", "Our DFT code, r²SCAN relaxation in a fixed cell, 4 runs (cell with vacuum): from 16 s (12 atoms, 70 k-points, 4 steps) to 53 s (28 atoms, 28 k-points, 5 steps) on 16 vCPUs (AMD EPYC), summing to 1.8 min.", "Our DFT code, r²SCAN relaxation in a fixed cell (8 atoms, 100 k-points, cell with vacuum, 4 steps): 32 s on 4 vCPUs (AMD EPYC).", "Our DFT code, r²SCAN single point, 3 runs (cell with vacuum): from 24 s (12 atoms, 165 k-points) to 43 s (28 atoms, 66 k-points) on 16 vCPUs (AMD EPYC), summing to 97 s.", "Our DFT code, r²SCAN single point, 7 runs: from 13 s (2 atoms, 4,050 k-points) to 70 s (4 atoms, 2,046 k-points) on 4 vCPUs (AMD EPYC), summing to 4.1 min.", "Together these used 95 vCPU-minutes.", "These runs were for 5 cuts of its faces together."]}}